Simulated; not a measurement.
{"material": "amorphous MgSrO₂ on GaN", "family": "amorphous insulators on GaN and silicon carbide", "design": {"channel": "GaN", "host": "Sr", "guest": "Mg", "share": 0.5, "nitrogen": 0}, "what": "one periodic stack of amorphous MgSrO₂ and GaN(0001), with two interfaces", "formula": "Ga120Mg30Sr30H18N120O69", "method": "Quenched from the melt with the learned potential PET-MAD, and partly relaxed in r²SCAN with the channel's inner planes held. The barriers use this stack's line-up, HSE06 edges for the channel, and dielectric-dependent PBE0 edges for the vibrating glass. The channel is two mirrored halves, whose backs are capped with hydrogen and face each other across a gap.", "check_against_measurements": {"summary": "Barriers for holes were compared with 18 photoemission values from three groups, mostly of simple oxides on GaN. A change of insulator within one group's values was 0.63 eV off, against 1.03 eV for predicting no change, but among the metal oxides alone it was hardly better than predicting no change. Barriers for electrons failed the same check (1.6 eV off, no better than no change), and oxynitrides, the interface's own dipole and the other properties are unchecked.", "properties": {"barrier for holes": {"bar": "missed, with an error in a change of 0.63 eV, where 0.5 was allowed and predicting no change gives 1.03", "least_change_taken_as_resolved": "0.65 eV"}}, "failed": {"barrier for electrons": "an error in a change of 1.63 eV, against a bar of 0.50 and 1.60 for predicting no change"}}, "known_limit": "Against 12 measured cases on GaN and SiC, ten of this method's conduction edges were within about 0.8 eV, as often high as low. MgO's was about 3 eV too low, and that of an oxide of Al and Ti 1.5 eV too high. So a change in the barrier for electrons between insulators was no better than predicting none.", "caveats": ["By our own rule, a cell is partly crystallised if its cations' strongest Bragg peak is over half a perfect crystal's. Glassy ones have 0.15 to 0.4 of it, and some lie between.", "The hybrid's gaps of these glasses can miss those of real films by about 2 eV either way. Silica's is 9.9 eV against a measured 8.9 (Afanas'ev and Stesmans, 2000), and MgO's barriers on GaN are 2.3 eV for holes and 0.1 for electrons, against a measured 1.2 and 2.8 (Supardan and colleagues, 2019)."], "against_photoemission": "This very pair wasn't compared. In the check's MgO on GaN, the insulator's conduction edge over the channel's valence edge is 2.91 eV below one group's measured value, and the barrier for holes is 1.12 eV above one group's measured value. This design may miss by another amount.", "quench_ps": 13.8, "partly_crystallised": false, "strongest_bragg_peak_of_the_cations": 0.178, "barriers_ev": {"electrons": 0.186, "holes": 1.579}, "r2scan_gap_at_one_k_point_ev": 1.969, "largest_force_left_ev_angstrom": 0.153, "structure_from_learned_potential": {"lattice_angstrom": [[9.567, 5.524, 0.0], [-9.567, 5.524, 0.0], [0.0, 0.0, 51.494]], "sites_fractional": [["Ga", 0.9994, 0.4998, 0.5462], ["Ga", 0.1689, 0.8316, 0.5446], ["Ga", 0.0049, 0.0005, 0.5452], ["Ga", 0.1706, 0.3304, 0.5451], ["Ga", 0.3352, 0.6656, 0.5435], ["Ga", 0.3359, 0.1631, 0.5439], ["Ga", 0.5033, 0.4989, 0.5444], ["Ga", 0.6654, 0.8335, 0.5453], ["Ga", 0.5021, 0.9994, 0.5456], ["Ga", 0.6703, 0.3344, 0.5455], ["Ga", 0.8363, 0.6719, 0.5457], ["Ga", 0.8401, 0.1707, 0.5461], ["N", 0.1664, 0.664, 0.5324], ["N", 0.3364, 0.9974, 0.5319], ["N", 0.1694, 0.1645, 0.5319], ["N", 0.3359, 0.4979, 0.5323], ["N", 0.5019, 0.8347, 0.532], ["N", 0.5029, 0.3322, 0.5324], ["N", 0.6679, 0.6682, 0.5325], ["N", 0.8359, 0.0004, 0.5335], ["N", 0.6704, 0.1671, 0.5333], ["N", 0.8342, 0.5031, 0.533], ["N", 0.003, 0.834, 0.5325], ["N", 0.005, 0.3352, 0.5329], ["Ga", 0.1661, 0.666, 0.4946], ["Ga", 0.3339, 0.9994, 0.4944], ["Ga", 0.1668, 0.1663, 0.4943], ["Ga", 0.3335, 0.4993, 0.4944], ["Ga", 0.5006, 0.834, 0.4944], ["Ga", 0.5007, 0.3332, 0.4945], ["Ga", 0.6671, 0.6671, 0.4946], ["Ga", 0.8337, 0.0003, 0.4951], ["Ga", 0.6672, 0.1667, 0.495], ["Ga", 0.8336, 0.5006, 0.495], ["Ga", 0.0003, 0.8334, 0.4946], ["Ga", 0.0006, 0.3338, 0.4949], ["N", 0.0, 0.5, 0.482], ["N", 0.1667, 0.8333, 0.482], ["N", 0.0, 0.0, 0.482], ["N", 0.1667, 0.3333, 0.482], ["N", 0.3333, 0.6667, 0.482], ["N", 0.3333, 0.1667, 0.482], ["N", 0.5, 0.5, 0.482], ["N", 0.6667, 0.8333, 0.482], ["N", 0.5, 0.0, 0.482], ["N", 0.6667, 0.3333, 0.482], ["N", 0.8333, 0.6667, 0.482], ["N", 0.8333, 0.1667, 0.482], ["Ga", 0.0, 0.5, 0.444], ["Ga", 0.1667, 0.8333, 0.444], ["Ga", 0.0, 0.0, 0.444], ["Ga", 0.1667, 0.3333, 0.444], ["Ga", 0.3333, 0.6667, 0.444], ["Ga", 0.3333, 0.1667, 0.444], ["Ga", 0.5, 0.5, 0.444], ["Ga", 0.6667, 0.8333, 0.444], ["Ga", 0.5, 0.0, 0.444], ["Ga", 0.6667, 0.3333, 0.444], ["Ga", 0.8333, 0.6667, 0.444], ["Ga", 0.8333, 0.1667, 0.444], ["N", 0.1667, 0.6667, 0.4316], ["N", 0.3333, 1.0, 0.4316], ["N", 0.1667, 0.1667, 0.4316], ["N", 0.3333, 0.5, 0.4316], ["N", 0.5, 0.8333, 0.4316], ["N", 0.5, 0.3333, 0.4316], ["N", 0.6667, 0.6667, 0.4316], ["N", 0.8333, 1.0, 0.4316], ["N", 0.6667, 0.1667, 0.4316], ["N", 0.8333, 0.5, 0.4316], ["N", 0.0, 0.8333, 0.4316], ["N", 1.0, 0.3333, 0.4316], ["Ga", 0.1667, 0.6667, 0.3936], ["Ga", 0.3333, 1.0, 0.3936], ["Ga", 0.1667, 0.1667, 0.3936], ["Ga", 0.3333, 0.5, 0.3936], ["Ga", 0.5, 0.8333, 0.3936], ["Ga", 0.5, 0.3333, 0.3936], ["Ga", 0.6667, 0.6667, 0.3936], ["Ga", 0.8333, 1.0, 0.3936], ["Ga", 0.6667, 0.1667, 0.3936], ["Ga", 0.8333, 0.5, 0.3936], ["Ga", 0.0, 0.8333, 0.3936], ["Ga", 1.0, 0.3333, 0.3936], ["N", 0.0, 0.5, 0.3811], ["N", 0.1667, 0.8333, 0.3811], ["N", 0.0, 0.0, 0.3811], ["N", 0.1667, 0.3333, 0.3811], ["N", 0.3333, 0.6667, 0.3811], ["N", 0.3333, 0.1667, 0.3811], ["N", 0.5, 0.5, 0.3811], ["N", 0.6667, 0.8333, 0.3811], ["N", 0.5, 0.0, 0.3811], ["N", 0.6667, 0.3333, 0.3811], ["N", 0.8333, 0.6667, 0.3811], ["N", 0.8333, 0.1667, 0.3811], ["Ga", 0.0, 0.5, 0.3431], ["Ga", 0.1667, 0.8333, 0.3431], ["Ga", 0.0, 0.0, 0.3431], ["Ga", 0.1667, 0.3333, 0.3431], ["Ga", 0.3333, 0.6667, 0.3431], ["Ga", 0.3333, 0.1667, 0.3431], ["Ga", 0.5, 0.5, 0.3431], ["Ga", 0.6667, 0.8333, 0.3431], ["Ga", 0.5, 0.0, 0.3431], ["Ga", 0.6667, 0.3333, 0.3431], ["Ga", 0.8333, 0.6667, 0.3431], ["Ga", 0.8333, 0.1667, 0.3431], ["N", 0.1667, 0.6667, 0.3307], ["N", 0.3333, 1.0, 0.3307], ["N", 0.1667, 0.1667, 0.3307], ["N", 0.3333, 0.5, 0.3307], ["N", 0.5, 0.8333, 0.3307], ["N", 0.5, 0.3333, 0.3307], ["N", 0.6667, 0.6667, 0.3307], ["N", 0.8333, 1.0, 0.3307], ["N", 0.6667, 0.1667, 0.3307], ["N", 0.8333, 0.5, 0.3307], ["N", 0.0, 0.8333, 0.3307], ["N", 1.0, 0.3333, 0.3307], ["H", 0.3333, 1.0, 0.3109], ["H", 0.1667, 0.1667, 0.3109], ["H", 0.3333, 0.5, 0.3109], ["H", 0.5, 0.8333, 0.3109], ["H", 0.6667, 0.6667, 0.3109], ["H", 0.6667, 0.1667, 0.3109], ["H", 0.8333, 0.5, 0.3109], ["H", 0.0, 0.8333, 0.3109], ["H", 1.0, 0.3333, 0.3109], ["Ga", 0.9997, 0.5039, 0.0003], ["Ga", 0.1698, 0.835, 0.9992], ["Ga", 0.9996, 0.9975, 0.9993], ["Ga", 0.1671, 0.3354, 0.9997], ["Ga", 0.3306, 0.667, 0.9996], ["Ga", 0.3321, 0.1652, 0.998], ["Ga", 0.4973, 0.5018, 0.9995], ["Ga", 0.663, 0.8319, 0.0085], ["Ga", 0.5029, 0.0026, 0.9982], ["Ga", 0.6629, 0.3335, 0.9995], ["Ga", 0.8325, 0.6669, 0.9994], ["Ga", 0.8341, 0.1726, 0.9974], ["N", 0.1671, 0.6689, 0.013], ["N", 0.3373, 0.0028, 0.0119], ["N", 0.1642, 0.1652, 0.0118], ["N", 0.332, 0.5018, 0.0128], ["N", 0.4975, 0.8349, 0.0132], ["N", 0.4969, 0.3338, 0.012], ["N", 0.6661, 0.6661, 0.0131], ["N", 0.8326, 0.0021, 0.0113], ["N", 0.6678, 0.1685, 0.0117], ["N", 0.8285, 0.4996, 0.0127], ["N", 1.0, 0.8331, 0.0123], ["N", 0.9989, 0.3332, 0.012], ["Ga", 0.1665, 0.6671, 0.0503], ["Ga", 0.3339, 0.0008, 0.0497], ["Ga", 0.1674, 0.1669, 0.0498], ["Ga", 0.333, 0.5002, 0.0502], ["Ga", 0.4967, 0.8336, 0.0513], ["Ga", 0.4994, 0.3327, 0.0498], ["Ga", 0.6667, 0.6638, 0.0513], ["Ga", 0.8363, 0.0034, 0.0507], ["Ga", 0.6669, 0.167, 0.0496], ["Ga", 0.8326, 0.4995, 0.0502], ["Ga", 0.0005, 0.8331, 0.05], ["Ga", 0.0001, 0.3335, 0.0499], ["N", 0.0, 0.5, 0.0629], ["N", 0.1667, 0.8333, 0.0629], ["N", 0.0, 0.0, 0.0629], ["N", 0.1667, 0.3333, 0.0629], ["N", 0.3333, 0.6667, 0.0629], ["N", 0.3333, 0.1667, 0.0629], ["N", 0.5, 0.5, 0.0629], ["N", 0.6667, 0.8333, 0.0629], ["N", 0.5, 0.0, 0.0629], ["N", 0.6667, 0.3333, 0.0629], ["N", 0.8333, 0.6667, 0.0629], ["N", 0.8333, 0.1667, 0.0629], ["Ga", 0.0, 0.5, 0.1009], ["Ga", 0.1667, 0.8333, 0.1009], ["Ga", 0.0, 0.0, 0.1009], ["Ga", 0.1667, 0.3333, 0.1009], ["Ga", 0.3333, 0.6667, 0.1009], ["Ga", 0.3333, 0.1667, 0.1009], ["Ga", 0.5, 0.5, 0.1009], ["Ga", 0.6667, 0.8333, 0.1009], ["Ga", 0.5, 0.0, 0.1009], ["Ga", 0.6667, 0.3333, 0.1009], ["Ga", 0.8333, 0.6667, 0.1009], ["Ga", 0.8333, 0.1667, 0.1009], ["N", 0.1667, 0.6667, 0.1133], ["N", 0.3333, 1.0, 0.1133], ["N", 0.1667, 0.1667, 0.1133], ["N", 0.3333, 0.5, 0.1133], ["N", 0.5, 0.8333, 0.1133], ["N", 0.5, 0.3333, 0.1133], ["N", 0.6667, 0.6667, 0.1133], ["N", 0.8333, 1.0, 0.1133], ["N", 0.6667, 0.1667, 0.1133], ["N", 0.8333, 0.5, 0.1133], ["N", 0.0, 0.8333, 0.1133], ["N", 1.0, 0.3333, 0.1133], ["Ga", 0.1667, 0.6667, 0.1513], ["Ga", 0.3333, 1.0, 0.1513], ["Ga", 0.1667, 0.1667, 0.1513], ["Ga", 0.3333, 0.5, 0.1513], ["Ga", 0.5, 0.8333, 0.1513], ["Ga", 0.5, 0.3333, 0.1513], ["Ga", 0.6667, 0.6667, 0.1513], ["Ga", 0.8333, 1.0, 0.1513], ["Ga", 0.6667, 0.1667, 0.1513], ["Ga", 0.8333, 0.5, 0.1513], ["Ga", 0.0, 0.8333, 0.1513], ["Ga", 1.0, 0.3333, 0.1513], ["N", 0.0, 0.5, 0.1637], ["N", 0.1667, 0.8333, 0.1637], ["N", 0.0, 0.0, 0.1637], ["N", 0.1667, 0.3333, 0.1637], ["N", 0.3333, 0.6667, 0.1637], ["N", 0.3333, 0.1667, 0.1637], ["N", 0.5, 0.5, 0.1637], ["N", 0.6667, 0.8333, 0.1637], ["N", 0.5, 0.0, 0.1637], ["N", 0.6667, 0.3333, 0.1637], ["N", 0.8333, 0.6667, 0.1637], ["N", 0.8333, 0.1667, 0.1637], ["Ga", 0.0, 0.5, 0.2017], ["Ga", 0.1667, 0.8333, 0.2017], ["Ga", 0.0, 0.0, 0.2017], ["Ga", 0.1667, 0.3333, 0.2017], ["Ga", 0.3333, 0.6667, 0.2017], ["Ga", 0.3333, 0.1667, 0.2017], ["Ga", 0.5, 0.5, 0.2017], ["Ga", 0.6667, 0.8333, 0.2017], ["Ga", 0.5, 0.0, 0.2017], ["Ga", 0.6667, 0.3333, 0.2017], ["Ga", 0.8333, 0.6667, 0.2017], ["Ga", 0.8333, 0.1667, 0.2017], ["N", 0.1667, 0.6667, 0.2142], ["N", 0.3333, 1.0, 0.2142], ["N", 0.1667, 0.1667, 0.2142], ["N", 0.3333, 0.5, 0.2142], ["N", 0.5, 0.8333, 0.2142], ["N", 0.5, 0.3333, 0.2142], ["N", 0.6667, 0.6667, 0.2142], ["N", 0.8333, 1.0, 0.2142], ["N", 0.6667, 0.1667, 0.2142], ["N", 0.8333, 0.5, 0.2142], ["N", 0.0, 0.8333, 0.2142], ["N", 1.0, 0.3333, 0.2142], ["H", 0.3333, 1.0, 0.234], ["H", 0.1667, 0.1667, 0.234], ["H", 0.3333, 0.5, 0.234], ["H", 0.5, 0.8333, 0.234], ["H", 0.6667, 0.6667, 0.234], ["H", 0.6667, 0.1667, 0.234], ["H", 0.8333, 0.5, 0.234], ["H", 0.0, 0.8333, 0.234], ["H", 1.0, 0.3333, 0.234], ["Mg", 0.3956, 0.2235, 0.7574], ["O", 0.1803, 0.312, 0.5807], ["Sr", 0.7656, 0.9357, 0.9446], ["Sr", 0.4803, 0.6517, 0.7369], ["Sr", 0.8783, 0.1735, 0.6526], ["O", 0.059, 0.5115, 0.8078], ["O", 0.045, 0.6409, 0.6713], ["O", 0.9767, 0.189, 0.8569], ["O", 0.8316, 0.672, 0.9639], ["O", 0.7916, 0.9146, 0.8993], ["Sr", 0.5448, 0.1706, 0.8196], ["O", 0.0129, 0.9986, 0.5818], ["Mg", 0.2607, 0.6589, 0.8947], ["O", 0.0718, 0.5703, 0.876], ["Sr", 0.535, 0.5954, 0.8861], ["Mg", 0.2828, 0.3409, 0.8992], ["Sr", 0.1694, 0.489, 0.6052], ["Mg", 0.6816, 0.0089, 0.7878], ["O", 0.0193, 0.9574, 0.8638], ["Mg", 0.1554, 0.1636, 0.9501], ["O", 0.3459, 0.6702, 0.5791], ["O", 0.6826, 0.3736, 0.678], ["O", 0.4109, 0.7107, 0.8666], ["O", 0.4147, 0.1008, 0.8623], ["Sr", 0.5171, 0.4838, 0.7947], ["Mg", 0.6591, 0.1687, 0.9457], ["O", 0.4315, 0.586, 0.6305], ["Mg", 0.3405, 0.5196, 0.9494], ["O", 0.2763, 0.5072, 0.9127], ["Sr", 0.8733, 0.3092, 0.8785], ["Sr", 0.253, 0.3319, 0.715], ["O", 0.2632, 0.7358, 0.6293], ["Mg", 0.4894, 0.3474, 0.9493], ["Mg", 0.9229, 0.0098, 0.8372], ["O", 0.3709, 0.233, 0.7957], ["O", 0.0427, 0.3297, 0.699], ["Mg", 0.8251, 0.3249, 0.6017], ["O", 0.7803, 0.6221, 0.7982], ["Sr", 0.5006, 0.7846, 0.8233], ["O", 0.2757, 0.6629, 0.7507], ["Mg", 0.3517, 0.3223, 0.5964], ["O", 0.8273, 0.9957, 0.6218], ["Sr", 0.51, 0.154, 0.6598], ["O", 0.653, 0.1464, 0.6246], ["Mg", 0.6833, 0.5091, 0.596], ["O", 0.0044, 0.7965, 0.9128], ["O", 0.3279, 0.8413, 0.911], ["Mg", 0.4971, 0.6551, 0.5956], ["O", 0.4636, 0.3766, 0.913], ["O", 0.6697, 0.1562, 0.9078], ["O", 0.1272, 0.1655, 0.9121], ["Mg", 0.3381, 0.839, 0.9489], ["O", 0.1771, 0.3408, 0.9638], ["Mg", 0.8223, 0.5007, 0.9506], ["O", 0.4241, 0.2617, 0.6267], ["O", 0.7516, 0.9384, 0.8165], ["Mg", 0.8307, 0.8583, 0.5972], ["O", 0.9835, 0.4918, 0.5816], ["Sr", 0.0003, 0.6699, 0.6113], ["Sr", 0.9519, 0.2579, 0.8111], ["Mg", 0.8543, 0.4878, 0.6576], ["Sr", 0.6079, 0.3283, 0.8865], ["O", 0.6515, 0.3301, 0.9629], ["Sr", 0.8586, 0.4642, 0.7813], ["O", 0.3413, 0.155, 0.5798], ["Sr", 0.245, 0.1594, 0.8404], ["Sr", 0.2188, 0.4998, 0.8451], ["O", 0.6526, 0.8766, 0.7593], ["Mg", 0.8802, 0.8084, 0.8873], ["O", 0.3147, 0.2157, 0.6812], ["O", 0.8516, 0.1783, 0.5822], ["O", 0.3435, 0.68, 0.9644], ["O", 0.1058, 0.327, 0.7697], ["Mg", 0.2302, 0.1599, 0.6461], ["O", 0.328, 0.1779, 0.9625], ["Mg", 0.2036, 0.5298, 0.781], ["Sr", 0.6526, 0.3693, 0.7219], ["Sr", 0.433, 0.9154, 0.7559], ["O", 0.3752, 0.5832, 0.6934], ["O", 0.783, 0.6137, 0.8764], ["O", 0.5091, 0.4956, 0.5811], ["Sr", 0.9038, 0.5887, 0.8382], ["O", 0.1173, 0.2484, 0.6341], ["Sr", 0.2263, 0.9875, 0.8999], ["Mg", 0.5135, 0.172, 0.5991], ["O", 0.7702, 0.2071, 0.7816], ["Mg", 0.1969, 0.8209, 0.6555], ["O", 0.3422, 0.3845, 0.8623], ["O", 0.4976, 0.5118, 0.9644], ["Mg", 0.0069, 0.1541, 0.6003], ["O", 0.9446, 0.4016, 0.6346], ["O", 0.4713, 0.1329, 0.7361], ["O", 0.8292, 0.6888, 0.5817], ["Mg", 0.1661, 0.1911, 0.7787], ["O", 0.8472, 0.4432, 0.9162], ["O", 0.5014, 0.996, 0.5822], ["Sr", 0.4497, 0.7693, 0.6597], ["O", 0.6708, 0.3369, 0.582], ["O", 0.9928, 0.9887, 0.963], ["Mg", 0.334, 0.8239, 0.5953], ["Mg", 0.0073, 0.8207, 0.9503], ["O", 0.7611, 0.547, 0.6308], ["O", 0.4944, 0.9601, 0.7995], ["Mg", 0.9766, 0.077, 0.8873], ["Sr", 0.8475, 0.8536, 0.7833], ["O", 0.1771, 0.8354, 0.5805], ["Sr", 0.0975, 0.577, 0.7144], ["O", 0.0425, 0.0753, 0.8061], ["O", 0.3591, 0.918, 0.6792], ["O", 0.3634, 0.5666, 0.8038], ["Sr", 0.5222, 0.9615, 0.8833], ["O", 0.826, 0.1642, 0.9614], ["Sr", 0.9065, 0.2395, 0.7402], ["O", 0.9856, 0.5085, 0.9658], ["O", 0.2007, 0.132, 0.7451], ["O", 0.8847, 0.4447, 0.7374], ["Mg", 0.6845, 0.0183, 0.5997], ["Mg", 0.9473, 0.6134, 0.8979], ["Sr", 0.1687, 0.465, 0.6622], ["Sr", 0.2648, 0.026, 0.7086], ["O", 0.7556, 0.3392, 0.8426], ["O", 0.1696, 0.962, 0.6342], ["O", 0.6555, 0.832, 0.5818], ["Sr", 0.5379, 0.4691, 0.6545], ["Mg", 0.1781, 0.9954, 0.5963], ["O", 0.5187, 0.9932, 0.9628], ["Sr", 0.0151, 0.3713, 0.9373], ["O", 0.4865, 0.4306, 0.7472], ["O", 0.1806, 0.8482, 0.9641]]}, "structure_after_r2scan": {"lattice_angstrom": [[9.567, 5.524, 0.0], [-9.567, 5.524, 0.0], [0.0, 0.0, 51.494]], "sites_fractional": [["Ga", 0.9984, 0.4997, 0.5464], ["Ga", 0.1669, 0.8309, 0.5441], ["Ga", 0.0026, 0.9996, 0.5448], ["Ga", 0.1685, 0.3313, 0.5456], ["Ga", 0.3322, 0.6637, 0.5438], ["Ga", 0.3338, 0.1633, 0.5441], ["Ga", 0.5012, 0.4975, 0.5443], ["Ga", 0.6622, 0.8314, 0.5451], ["Ga", 0.4998, 0.9986, 0.5452], ["Ga", 0.6684, 0.3336, 0.5451], ["Ga", 0.8348, 0.6714, 0.5454], ["Ga", 0.8378, 0.1696, 0.5457], ["N", 0.1649, 0.6635, 0.5323], ["N", 0.3346, 0.9979, 0.5319], ["N", 0.1676, 0.1652, 0.5322], ["N", 0.3345, 0.4974, 0.5324], ["N", 0.4991, 0.8331, 0.5321], ["N", 0.501, 0.3313, 0.5324], ["N", 0.6659, 0.667, 0.5325], ["N", 0.8332, 0.9989, 0.5335], ["N", 0.6685, 0.1663, 0.5332], ["N", 0.8329, 0.5024, 0.533], ["N", 0.0013, 0.8336, 0.5322], ["N", 0.003, 0.3348, 0.5329], ["Ga", 0.1659, 0.6658, 0.4946], ["Ga", 0.3337, 0.9997, 0.4944], ["Ga", 0.1667, 0.1667, 0.4945], ["Ga", 0.3332, 0.4993, 0.4945], ["Ga", 0.5001, 0.8337, 0.4944], ["Ga", 0.5004, 0.3331, 0.4945], ["Ga", 0.6668, 0.6669, 0.4946], ["Ga", 0.8333, 1.0, 0.495], ["Ga", 0.667, 0.1666, 0.4949], ["Ga", 0.8336, 0.5006, 0.495], ["Ga", 0.0, 0.8333, 0.4945], ["Ga", 0.0007, 0.3339, 0.495], ["N", 0.0, 0.5, 0.482], ["N", 0.1667, 0.8333, 0.482], ["N", 0.0, 0.0, 0.482], ["N", 0.1667, 0.3333, 0.482], ["N", 0.3333, 0.6667, 0.482], ["N", 0.3333, 0.1667, 0.482], ["N", 0.5, 0.5, 0.482], ["N", 0.6667, 0.8333, 0.482], ["N", 0.5, 0.0, 0.482], ["N", 0.6667, 0.3333, 0.482], ["N", 0.8333, 0.6667, 0.482], ["N", 0.8333, 0.1667, 0.482], ["Ga", 0.0, 0.5, 0.444], ["Ga", 0.1667, 0.8333, 0.444], ["Ga", 0.0, 0.0, 0.444], ["Ga", 0.1667, 0.3333, 0.444], ["Ga", 0.3333, 0.6667, 0.444], ["Ga", 0.3333, 0.1667, 0.444], ["Ga", 0.5, 0.5, 0.444], ["Ga", 0.6667, 0.8333, 0.444], ["Ga", 0.5, 0.0, 0.444], ["Ga", 0.6667, 0.3333, 0.444], ["Ga", 0.8333, 0.6667, 0.444], ["Ga", 0.8333, 0.1667, 0.444], ["N", 0.1667, 0.6667, 0.4316], ["N", 0.3333, 1.0, 0.4316], ["N", 0.1667, 0.1667, 0.4316], ["N", 0.3333, 0.5, 0.4316], ["N", 0.5, 0.8333, 0.4316], ["N", 0.5, 0.3333, 0.4316], ["N", 0.6667, 0.6667, 0.4316], ["N", 0.8333, 1.0, 0.4316], ["N", 0.6667, 0.1667, 0.4316], ["N", 0.8333, 0.5, 0.4316], ["N", 0.0, 0.8333, 0.4316], ["N", 1.0, 0.3333, 0.4316], ["Ga", 0.1667, 0.6667, 0.3936], ["Ga", 0.3333, 1.0, 0.3936], ["Ga", 0.1667, 0.1667, 0.3936], ["Ga", 0.3333, 0.5, 0.3936], ["Ga", 0.5, 0.8333, 0.3936], ["Ga", 0.5, 0.3333, 0.3936], ["Ga", 0.6667, 0.6667, 0.3936], ["Ga", 0.8333, 1.0, 0.3936], ["Ga", 0.6667, 0.1667, 0.3936], ["Ga", 0.8333, 0.5, 0.3936], ["Ga", 0.0, 0.8333, 0.3936], ["Ga", 1.0, 0.3333, 0.3936], ["N", 0.0, 0.5, 0.3811], ["N", 0.1667, 0.8333, 0.3811], ["N", 0.0, 0.0, 0.3811], ["N", 0.1667, 0.3333, 0.3811], ["N", 0.3333, 0.6667, 0.3811], ["N", 0.3333, 0.1667, 0.3811], ["N", 0.5, 0.5, 0.3811], ["N", 0.6667, 0.8333, 0.3811], ["N", 0.5, 0.0, 0.3811], ["N", 0.6667, 0.3333, 0.3811], ["N", 0.8333, 0.6667, 0.3811], ["N", 0.8333, 0.1667, 0.3811], ["Ga", 0.0, 0.5, 0.3431], ["Ga", 0.1667, 0.8333, 0.3431], ["Ga", 0.0, 0.0, 0.3431], ["Ga", 0.1667, 0.3333, 0.3431], ["Ga", 0.3333, 0.6667, 0.3431], ["Ga", 0.3333, 0.1667, 0.3431], ["Ga", 0.5, 0.5, 0.3431], ["Ga", 0.6667, 0.8333, 0.3431], ["Ga", 0.5, 0.0, 0.3431], ["Ga", 0.6667, 0.3333, 0.3431], ["Ga", 0.8333, 0.6667, 0.3431], ["Ga", 0.8333, 0.1667, 0.3431], ["N", 0.1667, 0.6667, 0.3307], ["N", 0.3333, 1.0, 0.3307], ["N", 0.1667, 0.1667, 0.3307], ["N", 0.3333, 0.5, 0.3307], ["N", 0.5, 0.8333, 0.3307], ["N", 0.5, 0.3333, 0.3307], ["N", 0.6667, 0.6667, 0.3307], ["N", 0.8333, 1.0, 0.3307], ["N", 0.6667, 0.1667, 0.3307], ["N", 0.8333, 0.5, 0.3307], ["N", 0.0, 0.8333, 0.3307], ["N", 1.0, 0.3333, 0.3307], ["H", 0.3333, 1.0, 0.3109], ["H", 0.1667, 0.1667, 0.3109], ["H", 0.3333, 0.5, 0.3109], ["H", 0.5, 0.8333, 0.3109], ["H", 0.6667, 0.6667, 0.3109], ["H", 0.6667, 0.1667, 0.3109], ["H", 0.8333, 0.5, 0.3109], ["H", 0.0, 0.8333, 0.3109], ["H", 1.0, 0.3333, 0.3109], ["Ga", 0.0003, 0.5042, 0.0003], ["Ga", 0.1703, 0.8353, 0.9993], ["Ga", 0.0001, 0.9973, 0.9994], ["Ga", 0.1674, 0.3353, 0.9998], ["Ga", 0.331, 0.6669, 0.9997], ["Ga", 0.3328, 0.1657, 0.9982], ["Ga", 0.4978, 0.5023, 0.9995], ["Ga", 0.6631, 0.8322, 0.0089], ["Ga", 0.5031, 0.0024, 0.9983], ["Ga", 0.6636, 0.3335, 0.9997], ["Ga", 0.8328, 0.667, 0.9994], ["Ga", 0.8346, 0.1725, 0.9977], ["N", 0.1675, 0.6691, 0.0129], ["N", 0.3376, 0.003, 0.0119], ["N", 0.1649, 0.1654, 0.0118], ["N", 0.3324, 0.5018, 0.0128], ["N", 0.4975, 0.8349, 0.0132], ["N", 0.4978, 0.3345, 0.012], ["N", 0.6666, 0.6664, 0.013], ["N", 0.8333, 0.0023, 0.0114], ["N", 0.6681, 0.1685, 0.0117], ["N", 0.8293, 0.4999, 0.0126], ["N", 0.0005, 0.8331, 0.0122], ["N", 0.9997, 0.3338, 0.012], ["Ga", 0.1665, 0.6671, 0.0503], ["Ga", 0.3339, 0.0008, 0.0497], ["Ga", 0.1675, 0.167, 0.0498], ["Ga", 0.3329, 0.5001, 0.0503], ["Ga", 0.4965, 0.8337, 0.0513], ["Ga", 0.4994, 0.3327, 0.0498], ["Ga", 0.6668, 0.6636, 0.0513], ["Ga", 0.8365, 0.0036, 0.0508], ["Ga", 0.6668, 0.1671, 0.0497], ["Ga", 0.8326, 0.4995, 0.0502], ["Ga", 0.0006, 0.8331, 0.05], ["Ga", 0.0002, 0.3337, 0.0499], ["N", 0.0, 0.5, 0.0629], ["N", 0.1667, 0.8333, 0.0629], ["N", 0.0, 0.0, 0.0629], ["N", 0.1667, 0.3333, 0.0629], ["N", 0.3333, 0.6667, 0.0629], ["N", 0.3333, 0.1667, 0.0629], ["N", 0.5, 0.5, 0.0629], ["N", 0.6667, 0.8333, 0.0629], ["N", 0.5, 0.0, 0.0629], ["N", 0.6667, 0.3333, 0.0629], ["N", 0.8333, 0.6667, 0.0629], ["N", 0.8333, 0.1667, 0.0629], ["Ga", 0.0, 0.5, 0.1009], ["Ga", 0.1667, 0.8333, 0.1009], ["Ga", 0.0, 0.0, 0.1009], ["Ga", 0.1667, 0.3333, 0.1009], ["Ga", 0.3333, 0.6667, 0.1009], ["Ga", 0.3333, 0.1667, 0.1009], ["Ga", 0.5, 0.5, 0.1009], ["Ga", 0.6667, 0.8333, 0.1009], ["Ga", 0.5, 0.0, 0.1009], ["Ga", 0.6667, 0.3333, 0.1009], ["Ga", 0.8333, 0.6667, 0.1009], ["Ga", 0.8333, 0.1667, 0.1009], ["N", 0.1667, 0.6667, 0.1133], ["N", 0.3333, 1.0, 0.1133], ["N", 0.1667, 0.1667, 0.1133], ["N", 0.3333, 0.5, 0.1133], ["N", 0.5, 0.8333, 0.1133], ["N", 0.5, 0.3333, 0.1133], ["N", 0.6667, 0.6667, 0.1133], ["N", 0.8333, 1.0, 0.1133], ["N", 0.6667, 0.1667, 0.1133], ["N", 0.8333, 0.5, 0.1133], ["N", 0.0, 0.8333, 0.1133], ["N", 1.0, 0.3333, 0.1133], ["Ga", 0.1667, 0.6667, 0.1513], ["Ga", 0.3333, 1.0, 0.1513], ["Ga", 0.1667, 0.1667, 0.1513], ["Ga", 0.3333, 0.5, 0.1513], ["Ga", 0.5, 0.8333, 0.1513], ["Ga", 0.5, 0.3333, 0.1513], ["Ga", 0.6667, 0.6667, 0.1513], ["Ga", 0.8333, 1.0, 0.1513], ["Ga", 0.6667, 0.1667, 0.1513], ["Ga", 0.8333, 0.5, 0.1513], ["Ga", 0.0, 0.8333, 0.1513], ["Ga", 1.0, 0.3333, 0.1513], ["N", 0.0, 0.5, 0.1637], ["N", 0.1667, 0.8333, 0.1637], ["N", 0.0, 0.0, 0.1637], ["N", 0.1667, 0.3333, 0.1637], ["N", 0.3333, 0.6667, 0.1637], ["N", 0.3333, 0.1667, 0.1637], ["N", 0.5, 0.5, 0.1637], ["N", 0.6667, 0.8333, 0.1637], ["N", 0.5, 0.0, 0.1637], ["N", 0.6667, 0.3333, 0.1637], ["N", 0.8333, 0.6667, 0.1637], ["N", 0.8333, 0.1667, 0.1637], ["Ga", 0.0, 0.5, 0.2017], ["Ga", 0.1667, 0.8333, 0.2017], ["Ga", 0.0, 0.0, 0.2017], ["Ga", 0.1667, 0.3333, 0.2017], ["Ga", 0.3333, 0.6667, 0.2017], ["Ga", 0.3333, 0.1667, 0.2017], ["Ga", 0.5, 0.5, 0.2017], ["Ga", 0.6667, 0.8333, 0.2017], ["Ga", 0.5, 0.0, 0.2017], ["Ga", 0.6667, 0.3333, 0.2017], ["Ga", 0.8333, 0.6667, 0.2017], ["Ga", 0.8333, 0.1667, 0.2017], ["N", 0.1667, 0.6667, 0.2142], ["N", 0.3333, 1.0, 0.2142], ["N", 0.1667, 0.1667, 0.2142], ["N", 0.3333, 0.5, 0.2142], ["N", 0.5, 0.8333, 0.2142], ["N", 0.5, 0.3333, 0.2142], ["N", 0.6667, 0.6667, 0.2142], ["N", 0.8333, 1.0, 0.2142], ["N", 0.6667, 0.1667, 0.2142], ["N", 0.8333, 0.5, 0.2142], ["N", 0.0, 0.8333, 0.2142], ["N", 1.0, 0.3333, 0.2142], ["H", 0.3333, 1.0, 0.234], ["H", 0.1667, 0.1667, 0.234], ["H", 0.3333, 0.5, 0.234], ["H", 0.5, 0.8333, 0.234], ["H", 0.6667, 0.6667, 0.234], ["H", 0.6667, 0.1667, 0.234], ["H", 0.8333, 0.5, 0.234], ["H", 0.0, 0.8333, 0.234], ["H", 1.0, 0.3333, 0.234], ["Mg", 0.4067, 0.2159, 0.7588], ["O", 0.1762, 0.3161, 0.5813], ["Sr", 0.7654, 0.9351, 0.9448], ["Sr", 0.5092, 0.6559, 0.7346], ["Sr", 0.8756, 0.177, 0.6513], ["O", 0.068, 0.509, 0.8062], ["O", 0.0285, 0.652, 0.671], ["O", 0.9784, 0.1887, 0.8571], ["O", 0.8319, 0.6711, 0.9638], ["O", 0.7925, 0.9141, 0.8992], ["Sr", 0.5493, 0.1661, 0.8195], ["O", 0.008, 0.9963, 0.5814], ["Mg", 0.2616, 0.6565, 0.8946], ["O", 0.0732, 0.5698, 0.8755], ["Sr", 0.5382, 0.5937, 0.8861], ["Mg", 0.2863, 0.3394, 0.8995], ["Sr", 0.1629, 0.4898, 0.6091], ["Mg", 0.6848, 0.0121, 0.7862], ["O", 0.0208, 0.9561, 0.8638], ["Mg", 0.156, 0.1628, 0.9503], ["O", 0.3376, 0.6647, 0.5795], ["O", 0.682, 0.3654, 0.6773], ["O", 0.4131, 0.7072, 0.8665], ["O", 0.4209, 0.0956, 0.8626], ["Sr", 0.5238, 0.4819, 0.7962], ["Mg", 0.6597, 0.1675, 0.9461], ["O", 0.4163, 0.5662, 0.6302], ["Mg", 0.3384, 0.5173, 0.9496], ["O", 0.2762, 0.5042, 0.9126], ["Sr", 0.8765, 0.3096, 0.8787], ["Sr", 0.2542, 0.3389, 0.725], ["O", 0.2647, 0.7409, 0.629], ["Mg", 0.4909, 0.3479, 0.9495], ["Mg", 0.9224, 0.0082, 0.8375], ["O", 0.377, 0.2288, 0.7969], ["O", 0.0583, 0.334, 0.7012], ["Mg", 0.8229, 0.325, 0.6007], ["O", 0.7873, 0.6241, 0.7981], ["Sr", 0.4981, 0.7879, 0.8229], ["O", 0.2914, 0.6452, 0.7476], ["Mg", 0.3457, 0.3225, 0.5974], ["O", 0.8195, 0.9914, 0.6217], ["Sr", 0.5103, 0.1482, 0.6585], ["O", 0.6486, 0.1428, 0.6242], ["Mg", 0.6806, 0.5081, 0.5954], ["O", 0.0067, 0.796, 0.9127], ["O", 0.3302, 0.8384, 0.9111], ["Mg", 0.4877, 0.6477, 0.5954], ["O", 0.4679, 0.3757, 0.9129], ["O", 0.6732, 0.155, 0.9082], ["O", 0.1317, 0.163, 0.9121], ["Mg", 0.3378, 0.8366, 0.9492], ["O", 0.1758, 0.3391, 0.9639], ["Mg", 0.8227, 0.5002, 0.9505], ["O", 0.4216, 0.2588, 0.6277], ["O", 0.7521, 0.9426, 0.816], ["Mg", 0.8251, 0.8566, 0.5968], ["O", 0.9827, 0.493, 0.5818], ["Sr", 0.9971, 0.6728, 0.6111], ["Sr", 0.9581, 0.2575, 0.8107], ["Mg", 0.8534, 0.4871, 0.6567], ["Sr", 0.61, 0.3244, 0.8866], ["O", 0.6525, 0.3296, 0.9629], ["Sr", 0.8692, 0.4705, 0.7802], ["O", 0.3375, 0.1565, 0.5801], ["Sr", 0.2479, 0.1527, 0.8415], ["Sr", 0.2234, 0.4966, 0.8451], ["O", 0.6696, 0.8879, 0.757], ["Mg", 0.8824, 0.8083, 0.8873], ["O", 0.2914, 0.2239, 0.681], ["O", 0.8464, 0.175, 0.5819], ["O", 0.3425, 0.6778, 0.9645], ["O", 0.1188, 0.3203, 0.7688], ["Mg", 0.226, 0.1457, 0.645], ["O", 0.3292, 0.1789, 0.9627], ["Mg", 0.2158, 0.5256, 0.7799], ["Sr", 0.6575, 0.3691, 0.7214], ["Sr", 0.4361, 0.9056, 0.7522], ["O", 0.4238, 0.5848, 0.6916], ["O", 0.7852, 0.6143, 0.8758], ["O", 0.5054, 0.4923, 0.5811], ["Sr", 0.9063, 0.5871, 0.8382], ["O", 0.1137, 0.2308, 0.6326], ["Sr", 0.2308, 0.9852, 0.9007], ["Mg", 0.5099, 0.1707, 0.5987], ["O", 0.7783, 0.2125, 0.7815], ["Mg", 0.1921, 0.8181, 0.6555], ["O", 0.3451, 0.3802, 0.8624], ["O", 0.4968, 0.5115, 0.9643], ["Mg", 0.003, 0.1525, 0.5992], ["O", 0.9357, 0.3968, 0.634], ["O", 0.478, 0.1308, 0.7351], ["O", 0.8264, 0.6883, 0.5814], ["Mg", 0.1753, 0.1833, 0.7806], ["O", 0.847, 0.4432, 0.9159], ["O", 0.4978, 0.9951, 0.5818], ["Sr", 0.4428, 0.7597, 0.6585], ["O", 0.6676, 0.3355, 0.5816], ["O", 0.9929, 0.9881, 0.9629], ["Mg", 0.3299, 0.8225, 0.5946], ["Mg", 0.0072, 0.8202, 0.9503], ["O", 0.758, 0.5464, 0.6302], ["O", 0.4941, 0.9583, 0.7962], ["Mg", 0.9798, 0.0767, 0.8875], ["Sr", 0.8528, 0.8563, 0.7837], ["O", 0.1736, 0.8345, 0.5799], ["Sr", 0.0938, 0.5699, 0.7096], ["O", 0.0456, 0.0704, 0.8069], ["O", 0.3533, 0.9127, 0.6801], ["O", 0.3707, 0.5659, 0.8043], ["Sr", 0.5282, 0.9575, 0.8843], ["O", 0.8268, 0.1642, 0.9616], ["Sr", 0.9089, 0.2392, 0.74], ["O", 0.9851, 0.5065, 0.9657], ["O", 0.2101, 0.1247, 0.747], ["O", 0.8901, 0.4452, 0.7363], ["Mg", 0.6793, 0.0157, 0.5995], ["Mg", 0.9496, 0.6132, 0.8979], ["Sr", 0.2273, 0.4024, 0.6659], ["Sr", 0.2664, 0.0363, 0.7076], ["O", 0.7584, 0.3388, 0.8429], ["O", 0.168, 0.9556, 0.6334], ["O", 0.6481, 0.8269, 0.5818], ["Sr", 0.551, 0.4752, 0.6551], ["Mg", 0.1741, 0.9935, 0.5956], ["O", 0.5188, 0.9915, 0.9628], ["Sr", 0.0142, 0.3695, 0.9374], ["O", 0.4946, 0.4256, 0.7489], ["O", 0.1802, 0.8467, 0.964]]}, "definitions": "The barrier for holes is the channel's valence edge less the insulator's, and that for electrons is the insulator's conduction edge less the channel's. By our own rule, the glass's valence edge passes over one filled level for every 20 anions, which in oxides usually puts it 0.2 to 0.7 eV under the highest, and with nitrogen can put it further. Its conduction edge passes over up to as many empty levels that are spread over fewer than ten atoms.", "run_times": ["r²SCAN and HSE06 on the channel's crystal (4 atoms): 11 s on 16 vCPUs (Intel Xeon).", "melt, quench and vibrations of the glass with PET-MAD, 6 runs (116 atoms): 2,060 to 2,735 s each on 4 vCPUs (AMD EPYC).", "r²SCAN relaxation of the glass in the DFT code, 6 runs (116 atoms): 131 to 851 s each on 16 vCPUs (AMD EPYC).", "levels of the glass in the DFT code, once with HSE06 and twice with dielectric-dependent PBE0, 6 runs (116 atoms): 345 to 571 s each on 16 vCPUs (AMD EPYC, Intel Xeon).", "melt and quench of the insulator on the channel with PET-MAD, 10 runs (297 atoms): 733 to 1,614 s each on 16 vCPUs (AMD EPYC, Intel Xeon).", "r²SCAN relaxation of the stack in the DFT code, 10 runs (387 atoms): 489 to 1,126 s each on 16 vCPUs (AMD EPYC, Intel Xeon)."]}